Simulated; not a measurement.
{"formula": "NiRu2Pt2", "space_group": "I4/mmm", "property": "electric field gradients and quadrupole couplings", "method": {"name": "r²SCAN", "program": "our DFT code", "known_error": "These runs use our DFT code's usual PAW data, as the ground state did."}, "notes": ["The gradients are for atoms at rest. Vzz is the tensor's principal value of largest size. A coupling is the size of eQVzz/h, for the isotope's tabulated quadrupole moment Q (Stone, IAEA, INDC(NDS)-0833, 2021).", "Spin–orbit coupling is left out, which can move the gradients at and beside Pt. In our tests it moved some heavy elements' by next to nothing, and Bi's in Bi₂Se₃ by over half.", "We haven't compared a gradient at Pt with measurement, so the known error doesn't cover it.", "The gradients are those of the magnetic state, whose order, uneven filling of the orbitals or slight distortion can give a site a gradient or an asymmetry that the structure's symmetry forbids. Where it makes a site's atoms differ, the largest is given. An NQR line leaves out the hyperfine field of that order, which would split it.", "The remaining notes are on the crystal's structure and ground state.", "r²SCAN can give a metal moments that are too large, or that the real one lacks, and can choose the wrong order."], "caution": "Some of these results are doubtful; see the notes after them.", "values": {"sites": {"Ni": {"Vzz_1e21_V_per_m2": 4.58, "asymmetry": 0.0, "isotope": "61Ni", "quadrupole_coupling_size_MHz": 18.0, "highest_NQR_line_MHz": 8.98}, "Ru": {"Vzz_1e21_V_per_m2": null}, "Pt": {"Vzz_1e21_V_per_m2": 7.44, "asymmetry": 0.0, "Vzz_axis": "along c"}}}, "structure": {"cell": {"a": 2.705, "c": 18.727}, "sites": [["Ni", "2a", 0, 0, 0], ["Ru", "4e", 0, 0, 0.2036], ["Pt", "4e", 0, 0, 0.4041]], "relaxed_in": "r²SCAN", "starting_structure": "a calculated one from the Alexandria database"}, "ground_state": {"method": "r²SCAN", "program": "our DFT code", "energy_above_hull_meV_per_atom": 26, "magnetic_order": "ferromagnetic", "kind_of_order_is_decided_in_this_method": false}, "notes_on_the_results": {"notes": ["In 10²¹ V/m², Vzz comes out as −0.21 (asymmetry 0.00) at Ru. That isn't given as a value, since it changes much with the k-points.", "By Löwdin's projections in our DFT code, Pt's d orbitals hold 8.94 electrons, and dxy + dx²−y² − (dxz + dyz)/2 − dz² is −0.05, with z along the axis of Vzz. These counts move charge from anions to cations, so they compare only between sites with like neighbours, and to about 0.03 electron. A positive imbalance makes Vzz more positive, but uneven p orbitals, which aren't counted, often outweigh it.", "The gradient at Pt is what is left of large parts that cancel.", "The gradient at Ni is less sure than the known error says. In our repeats of gradients over 0.3 × 10²¹ V/m² that passed our other checks, our DFT code's and VASP's sizes differed by over a quarter at 17 of 48 sites of Ni, against 4% of the sites of most other elements.", "At Ni, a coarser mesh of k-points may change the gradient by up to a quarter, or by 0.04 × 10²¹ V/m² where it is small.", "The remaining notes are on the crystal's structure and ground state.", "The magnetic order is undecided, since the lowest states are too close to rank with confidence."]}, "run_times": {"this_property": ["Our DFT code, r²SCAN single point with electric field gradients (5 atoms, 5,400 k-points, spin-polarised): 2.1 min on 4 vCPUs (Intel Xeon).", "Our DFT code, r²SCAN single point with electric field gradients on a coarser k-mesh as a check (5 atoms, 3,125 k-points, spin-polarised): 2.0 min on 4 vCPUs (Intel Xeon).", "Our DFT code, r²SCAN single point (5 atoms, 1,600 k-points, spin-polarised): 69 s on 4 vCPUs (AMD EPYC).", "Together these used 21 vCPU-minutes."]}}